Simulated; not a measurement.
{"formula": "Ca2CuAu6", "space_group": "P-3m1", "property": "orbital make-up of the electronic states", "method": {"name": "r²SCAN, with Löwdin's projections of the states", "program": "our DFT code", "known_error": "In our tests on 61 crystals, our DFT code and VASP agreed within 0.05 eV on a centre and 1 point on a share nine times in ten, but another choice of orbitals often changes a share by 10 to 60% of itself, and typically moves a centre by 0.1 eV, or by 0.3 for an early metal's d and 0.7 for a metal's p."}, "notes": ["Our DFT code projects the states on free atoms' orbitals, made orthogonal by Löwdin's method, and our own script averages over energy, so counts and shares are approximate.", "A shell's centre is the mean energy of the middle 80% of its filled states, over all its element's atoms, and its marks are the means around their 10% and 90% points. Its count includes its share of the bonds, so a formally empty shell has one too.", "Energies are from the Fermi level, and states are counted down to −12 eV. A shell may have gaps between its marks, so its centre is a mean and needn't be a level. Weight in a distant band can pull a mark far out, and the centre too.", "Densities of states are of both spins, and are converged to about 5%, except beside narrow peaks and in dips. Those at the Fermi level are averaged over about 0.1 eV, so beside a steep edge they take in its tail.", "The empty d shell of Ca is projected on for the shares, and not for the counts.", "The d shell of Ca is wide enough to take in part of the neighbours' states, so its weight at the Fermi level can be too high.", "These states are calculated without spin–orbit coupling, which would split Au 5d."], "caution": "Some of these results are doubtful; see the notes after them.", "structure": {"cell": {"a": 5.771, "c": 6.185}, "sites": [["Ca", "2d", "1/3", "2/3", 0.1395], ["Cu", "1a", 0, 0, 0], ["Au", "6i", 0.172, 0.828, 0.6886]], "relaxed_in": "r²SCAN", "starting_structure": "a calculated one from the Alexandria database"}, "values": {"filled_shells": {"Cu 3d": {"electrons_per_atom": 9.8, "centre_eV": -2.66, "lower_mark_eV": -4.6, "upper_mark_eV": -1.9}, "Au 5d": {"electrons_per_atom": 9.8, "centre_eV": -4.66, "lower_mark_eV": -6.1, "upper_mark_eV": -2.9}}, "states_at_the_fermi_level_per_eV_per_atom": 0.42, "mean_states_per_eV_per_atom_in_ranges_from_the_fermi_level": {"−1.5 to 0 eV": 0.25, "−0.3 to 0 eV": 0.35, "0 to 0.3 eV": 0.37, "0 to 1.5 eV": 0.37}, "shares_at_the_fermi_level_percent": {"Au 5d": 19, "Ca 3d": 17, "Cu 3d": 3, "the rest": 61}, "states_at_the_fermi_level_per_eV_per_atom_of_its_element": {"Ca 3d": 0.32, "Cu 3d": 0.13, "Au 5d": 0.12}}, "ground_state": {"method": "r²SCAN", "program": "our DFT code", "energy_above_hull_meV_per_atom": 30, "magnetic_order": "none"}, "notes_on_the_results": {"notes": ["Within 1.5 eV of the Fermi level the density of states, per eV and atom and averaged over about 0.1 eV, is highest (0.46) at +0.05 eV. Within 1.5 eV of the Fermi level it is lowest (0.17) at −1.10 eV.", "The rest of the states lies in shells that aren't named, such as most elements' outer s, or in no orbital, as between the atoms. At the Fermi level it is so large that the named shells are a poor description. Most metals' empty p shells aren't projected on, so their neighbours' counts and shares take in part of that weight."]}, "run_times": {"this_property": ["Our DFT code, r²SCAN single point with density of states, 2 runs (9 atoms, 294 k-points, 1,859-point k-mesh for the density of states): 18 to 21 s each on 16 vCPUs (AMD EPYC).", "Of these, the runs added for the analysis of the shells (methods run: r²SCAN) used 4.8 vCPU-minutes.", "Of these, the runs added for the analysis of the Fermi level (methods run: r²SCAN) used 5.6 vCPU-minutes.", "A calculation may also rest on runs that weren't added for it."]}}